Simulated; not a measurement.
{"property": "binding of a point defect to a dislocation", "host": "SiC", "host_structure": "zinc-blende", "dislocation": "30° Shockley partial", "burgers_vector": "1/6⟨112⟩, 1.78 Å long", "line": "⟨110⟩", "glide_plane": "{111}", "core": "Si core", "form": "glide set, with its core atoms paired along the line", "defect": "In in place of Si", "series": ["Substitutes for Si, and its vacancy, at the 30° Shockley partial (Si core) in 3C-SiC, by defect", "In in place of Si at the dislocations of 3C-SiC, by dislocation"], "definition": "The defect's energy in the perfect crystal less that at its best place found at the core, each over the same cell without it, so that a positive value means attraction. The defect is defined by the atoms added and removed, and may take any shape. The main value has the Fermi level at the middle of each method's own gap, and on each side the charge that HSE06 makes stable there, among those found. The cores' own bands keep their filling.", "cell": "A periodic cell of 576 atoms, 12.3 Å long along the line, has two straight dislocations of opposite sign, joined by a ribbon of intrinsic stacking fault. Each lies 15 Å from the nearest other, and the cell was strained to cancel its mean stress, except along the line. The two cores are chemically unlike. One dislocation takes the defect.", "method": "Plane-wave PAW DFT in our DFT code, at 0 K, with no vibrations or spin–orbit coupling. Every run has a cutoff of 330 eV (the middle of its fade, and below the program's default for many elements) and Gaussian smearing of 0.01 eV. r²SCAN relaxed the structures, at its own lattice. The values in HSE06 and a dielectric-dependent r²SCAN hybrid (15.3% exact exchange, which is 1/ε∞ in r²SCAN) are single points on those. Each supercell's energy follows our DFT code's search for lower electronic states, magnetic ones included. The reference is a perfect supercell of 576 atoms with the same length along the line. Forces are under 0.02 eV/Å, at the k-point (¼, ¼, ¼). Charged cells have Kumagai and Oba's correction, with r²SCAN's static permittivity (a mean of 9.8), and the two cells are aligned by the potential at the atoms farthest from the cores. A charge counts only where our own test finds its carriers bound to the defect, and not spread through the cell or along a core. A carrier that only a hybrid's own relaxation would trap is missed.", "search": "At the core the learned potential PET-MAD made 62 relaxations, from unlike sites and from random leaps. At each charge of the main search another learned potential relaxed 41 starts. DFT relaxed 23 structures: the lowest of those and some sites picked for their strain or bonding, and at other charges its own lowest and some with a bond opened. The perfect crystal was searched likewise, with 6 in DFT.", "known_errors": "This kind of calculation missed its small check against measurements. In Si, r²SCAN binds neutral O 44% and neutral B 90% more strongly than measured, and neutral Au 53% more weakly, though measurements average over sites. A weaker check of sites, mostly against images of nitride alloys, passed with 9 of 10: in eight cases in GaN, AlN and diamond (four from one experiment) r²SCAN puts the solute on the observed side of the core, as its size alone would, and in GaN it picks the dislocation that gathers more Al, but not the one that gathers more Mg. Binding energies in other hosts, and the charge levels, are unchecked. In 15 repeats, a cell with 1.8 times the atoms changed r²SCAN's binding by 0.025 eV (3%) on average, and by up to 0.08 eV (20%) for a charged dopant in GaAs. In 5, a longer line changed it by 0.016 eV (1%) on average. In 29 random cases, two searches from different seeds, one twice as wide and neither with exchanges of atoms, gave main values within 0.05 eV in 25. For a vacancy and an interstitial in SiC they differed by 0.6 and 0.7 eV (19 and 66%). In 6 cases the energy at some charge differed by over 0.1 eV, so the other charges and the levels are less sure. On 67 bindings in 14 semiconductors, r²SCAN in VASP differed by 0.024 eV (2%) on average, and at most by 0.18 eV (43%), for Cu in InP. That leaves out five in which VASP ended in another spin state, and those in which it gave no value. In 58 tests of r²SCAN, PBEsol and RPBE on small cells, these settings gave forces within 0.5% of those at 600 eV with the default cores.", "doubts": ["Some of these results are doubtful; see the notes after them."], "charge": {"at_the_core": 1, "in_the_perfect_crystal": -1}, "binding_energy_eV": {"r²SCAN": 0.93, "HSE06": 1.18, "dielectric-dependent r²SCAN hybrid": 1.05}, "agreement": "All find attraction. They span 0.25 eV, or 24% of their mean size.", "by_charge": {"+3": {"r²SCAN at the core": "3 C at 2.05–2.08 Å, 0.0 μB, but not stable while the clean core is neutral, so the core itself may hold these carriers", "r²SCAN in the perfect crystal": "leaves holes in a band"}, "+2": {"r²SCAN at the core": "3 C at 2.05–2.08 Å, 1.0 μB, but not stable while the clean core is neutral, so the core itself may hold these carriers", "r²SCAN in the perfect crystal": "not calculated"}, "+1": {"r²SCAN at the core": "3 C at 2.05–2.08 Å, 0.0 μB", "r²SCAN in the perfect crystal": "4 C at 2.11–2.15 Å, 2.0 μB", "binding_eV": {"r²SCAN": 2.37, "HSE06": 2.9}}, "0": {"r²SCAN at the core": "4 C at 2.14–2.16 Å, 1.0 μB", "r²SCAN in the perfect crystal": "4 C at 2.11–2.18 Å, 1.0 μB", "binding_eV": {"r²SCAN": 1.32}}, "−1": {"r²SCAN at the core": "4 C at 2.15–2.17 Å, 0.0 μB", "r²SCAN in the perfect crystal": "4 C at 2.12–2.13 Å, 0.0 μB", "binding_eV": {"r²SCAN": 0.87, "HSE06": 0.86}}}, "charge_levels": {"about": "Transitions between the charges that count, in eV above the perfect crystal's valence edge, so with no shallow, hydrogen-like ones. HSE06 has only the charges that r²SCAN makes stable, or nearly so, in or near its gap, at the core or in the crystal. The core's are given only within the window in which the clean core stays neutral, as judged by the clean array's bands and by opening a bond to trap two carriers.", "r²SCAN": {"crystal's_gap": 1.72, "in_the_perfect_crystal": {"0/−1": 0.29}, "window": [0.49, 1.72], "at_the_core": {"+1/−1": 0.89}, "binding_eV_with_the_Fermi_level_at_the_window's_ends": [1.67, 0.87]}, "HSE06": {"crystal's_gap": 2.23, "in_the_perfect_crystal": {"+1/0": 0.03, "0/−1": 0.47}, "window": [0.77, 2.23], "at_the_core": {"+1/−1": 1.27}, "binding_eV_with_the_Fermi_level_at_the_window's_ends": [1.86, 0.86]}}, "by_place": {"about": "r²SCAN's binding at each unlike place that it relaxed, with the charge −1 there and in the perfect crystal.", "columns": ["x from the core's middle (Å)", "y", "the clean site's volume (% over the crystal's)", "nearest atoms", "binding (eV)"], "rows": [[1.4, -2.1, 5.8, "4 C at 2.15–2.17 Å", 0.87], [1.4, -2.1, 5.2, "4 C at 2.14–2.17 Å", 0.81], [-1.3, -2.1, 4.2, "4 C at 2.13–2.17 Å", 0.57], [-7.9, 7.9, 0.1, "4 C at 2.12–2.13 Å", 0.03, "between the dislocations"], [0.1, 0.5, 11.1, "3 C + 1 Si at 2.08–2.58 Å", -0.29], [0.1, 0.5, 11.9, "3 C + 1 Si at 2.08–2.58 Å", -0.29], [-0.8, 3.0, -4.6, "4 C at 2.09–2.14 Å", -0.57]]}, "structures_in_r²SCAN": {"about": "Of the main states. Atoms are given in Å from the guest, with z along the line, and at the core y normal to {111}. The crystal's nearest neighbours are 1.89 Å apart. A Löwdin charge depends on its basis, and suits only a comparison of the two places.", "clean_core": {"period_ang": 6.16, "in_6.16_ang_of_line": {"rings_of_3_4_5_or_7_atoms": {"5": 3}, "atoms_without_their_four_usual_neighbours": {"Si bonded to 3 C and 1 Si": 2}}, "shortest_and_longest_bonds_ang": {"Si–C": [1.84, 2.0], "Si–Si": [2.37, 2.37]}, "least_and_greatest_bond_angle_deg": [91, 124]}, "at_the_core": {"ang_from_the_core's_middle": 0.5, "side": "the extra half-plane's (compressed)", "clean_site's_Voronoi_volume_percent_over_the_crystal's": 11.1, "clean_site's_neighbours": {"C": 3, "Si": 1}, "electron's_potential_energy_at_the_clean_site_over_the_far_atoms'_eV": 0.42, "nearest_atoms": "3 C at 2.05–2.08 Å", "ang_off_its_site": 0.24, "host_atoms_that_moved_over_0.3_bonds": 2, "Lowdin_charge_e": 0.75, "moment_added_to_the_cell_muB": 0.0, "charge_correction_eV": 0.1, "atoms": ["In 0.00 0.00 0.00", "C 1.84 -0.86 -0.24", "C -1.82 -0.83 0.51", "C 0.00 2.07 0.16", "Si -2.57 -0.11 -1.10", "Si 2.57 -0.12 1.34", "Si -0.89 2.52 -1.36", "Si 1.78 2.49 0.02", "Si 1.45 -2.67 -0.48", "C -1.56 -0.72 -2.59", "Si -1.46 -2.65 0.72", "Si 2.60 -0.12 -1.73", "Si -0.90 2.51 1.71", "Si -0.03 0.07 3.23", "Si -2.58 -0.10 1.99", "Si 0.02 0.09 -3.29", "C 1.53 -0.75 2.82", "C -0.44 -3.20 -0.74", "C -2.61 1.78 -1.22"]}, "in_the_perfect_crystal": {"nearest_atoms": "4 C at 2.12–2.13 Å", "ang_off_its_site": 0.0, "host_atoms_that_moved_over_0.3_bonds": 0, "Lowdin_charge_e": 0.66, "moment_added_to_the_cell_muB": 0.0, "charge_correction_eV": 0.1, "atoms": ["In 0.00 0.00 0.00", "C 1.01 -0.71 1.73", "C 1.01 -0.71 -1.73", "C 0.00 2.13 0.00", "C -2.00 -0.71 0.00", "Si 0.02 -0.01 3.11", "Si 0.02 -0.01 -3.11", "Si -2.71 -0.01 1.54", "Si -0.89 2.56 1.54", "Si -2.71 -0.01 -1.54", "Si -0.89 2.56 -1.54", "Si -1.81 -2.53 0.00", "Si 1.78 2.56 0.00", "Si 2.69 -0.02 1.57", "Si 0.91 -2.53 1.57", "Si 2.69 -0.02 -1.57", "Si 0.91 -2.53 -1.57"]}}, "notes_on_the_results": {"doubts": ["Atoms over two bonds from the defect moved by up to 0.7 Å, so the core has shifted or been rebuilt, and the value holds for one defect in each 12 Å of line."]}, "run_times": ["r²SCAN relaxation of the host alone in the dipole's cell, with a search for lower electronic states, in our DFT code (576 atoms): 290 s on 16 vCPUs (AMD EPYC).", "a search of a defect's sites and shapes, with the learned potential PET-MAD, 2 runs (576 atoms): 206 to 244 s each on 16 vCPUs (AMD EPYC, Intel Xeon).", "r²SCAN relaxation of the defect in the dipole's cell, with a search for lower electronic states, in our DFT code, 23 runs (576 atoms): 19 to 47 s each on one H100.", "relaxations with a learned potential, and not DFT, 9 runs (576 atoms): 3 to 12 s each on one shared H100.", "r²SCAN relaxation of the host after the guest has left, in the dipole's cell, with a search for lower electronic states, in our DFT code, 2 runs (576 atoms): 19 s each on one H100.", "HSE06 single point of the defect in the dipole's cell, with a search for lower electronic states, in our DFT code, 4 runs (576 atoms): 30 to 31 s each on one H100.", "HSE06 single point of the host alone in the dipole's cell, with a search for lower electronic states, in our DFT code (576 atoms): 27 s on one H200.", "r²SCAN relaxation of carriers that the clean core traps, in the dipole's cell, with a search for lower electronic states, in our DFT code, 2 runs (576 atoms): 298 to 303 s each on 16 vCPUs (AMD EPYC).", "HSE06 single point of carriers that the clean core traps, in the dipole's cell, with a search for lower electronic states, in our DFT code (576 atoms): 28 s on one H200.", "dielectric-dependent r²SCAN hybrid single point of the defect in the dipole's cell, with a search for lower electronic states, in our DFT code (576 atoms): 40 s on one H100.", "dielectric-dependent r²SCAN hybrid single point of the host alone in the dipole's cell, with a search for lower electronic states, in our DFT code (576 atoms): 38 s on one H200.", "r²SCAN relaxation of the host alone in the perfect supercell, with a search for lower electronic states, in our DFT code (576 atoms): 245 s on 16 vCPUs (AMD EPYC).", "r²SCAN relaxation of the defect in the perfect supercell, with a search for lower electronic states, in our DFT code, 6 runs (576 atoms): 18 to 119 s each on one H100.", "HSE06 single point of the defect in the perfect supercell, with a search for lower electronic states, in our DFT code, 3 runs (576 atoms): 31 to 40 s each on one H100.", "HSE06 single point of the host alone in the perfect supercell, with a search for lower electronic states, in our DFT code (576 atoms): 29 s on one H200.", "dielectric-dependent r²SCAN hybrid single point of the defect in the perfect supercell, with a search for lower electronic states, in our DFT code (576 atoms): 39 s on one H100.", "dielectric-dependent r²SCAN hybrid single point of the host alone in the perfect supercell, with a search for lower electronic states, in our DFT code (576 atoms): 36 s on one H200."]}